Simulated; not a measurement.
{"formula": "NbPt12Sn3", "space_group": "P4/mmm", "property": "plasma frequency and Fermi velocity", "method": {"name": "r²SCAN", "program": "The DFT code and BoltzTraP2 26.3.1", "known_error": "In our tests on 28 metals, its plasma frequencies missed the measured ones by 13% in the median and were mostly too high, most of all in the magnets Fe and FeSn, at 1.7 and 2.6 times the measured."}, "notes": ["BoltzTraP2 interpolated the bands from 540 irreducible k-points. The sums over the Fermi surface are at 300 K, without spin–orbit coupling. The plasma frequency is Drude's, unscreened. All electrons are taken to have one mean free path λ, which isn't calculated. Correlations that make electrons heavier are left out."], "values": {"plasma_frequency_eV": 2.17, "rms_fermi_velocity_1e5_m_per_s": 3.14, "resistivity_times_mean_free_path_1e-16_ohm_m2": 36.5, "lowest_plasma_frequency_eV": 1.67, "highest_plasma_frequency_eV": 2.38, "resistivity_times_mean_free_path_along_best_axis_1e-16_ohm_m2": 30.1, "resistivity_times_mean_free_path_along_worst_axis_1e-16_ohm_m2": 63.9}, "structure": {"cell": {"a": 4.006, "c": 16.13}, "sites": [["Nb", "1a", 0, 0, 0], ["Pt", "1c", 0.5, 0.5, 0], ["Pt", "1d", 0.5, 0.5, 0.5], ["Pt", "2h", 0.5, 0.5, 0.2458], ["Pt", "4i", 0, 0.5, 0.1184], ["Pt", "4i", 0, 0.5, 0.374], ["Sn", "1b", 0, 0, 0.5], ["Sn", "2g", 0, 0, 0.2518]], "relaxed_in": "r²SCAN", "starting_structure": "a calculated one from the Alexandria database"}, "ground_state": {"method": "r²SCAN", "program": "dft", "energy_above_hull_meV_per_atom": 13, "magnetic_order": "none"}, "notes_on_the_results": {"notes": ["The plasma frequency is 2.38 eV in the ab plane and 1.67 along c, with a root mean square of 2.17. On their own k-mesh, these sums have 0.30 states per eV and atom at the Fermi level.", "The resistivity times λ is 30.1 × 10⁻¹⁶ Ω m² in the ab plane and 63.9 along c, with a harmonic mean of 36.5."]}, "run_times": {"this_property": ["r²SCAN single point with band energies, 7 runs (16 atoms, 196 k-points): from 13 s (bands at 40 k-points) to 81 s (bands at 320 k-points) on 16 vCPUs, summing to 4.5 min.", "BoltzTraP2, band interpolation and Boltzmann transport, 4 runs (16 atoms, 11 bands): from 3 s (40 irreducible k-points) to 5 s (540 irreducible k-points) on 4 vCPUs (AMD EPYC), summing to 14 s.", "Together these used 73 vCPU-minutes."]}}